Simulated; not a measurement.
{"formula": "Cu3CdFe4O12", "space_group": "Im-3", "property": "magnetic ground state among collinear orders", "method": {"name": "r²SCAN+U (U = 2.5 eV on Fe)", "program": "dft", "known_error": "On oxides and halides with a U in our tests, it told rightly whether a magnet has a net moment or is an antiferromagnet in 158 of 184, missed measured ordered moments by 0.3 μB on average, and gave an order to 10 of 11 that really have none. Its competing phases and elements may have used one too. Put on one zero, their energies agreed within 0.13 meV per atom in nine of ten, but about one magnetic run in fifty ended in another state."}, "notes": ["The moments are spins alone, and a site's is that within a sphere whose radius is about 0.4 of its atom's shortest bond.", "r²SCAN binds monovalent Cu in oxides too weakly against divalent Cu and the metal, by about 0.1 eV for each Cu atom in our test against measurement. So it makes Cu₂O unstable against CuO and Cu, though the real one is stable."], "caution": "Some of these results are doubtful; see the notes after them.", "structure": {"cell": {"a": 7.342}, "sites": [["Cu", "6b", 0, 0.5, 0.5], ["Cd", "2a", 0, 0, 0], ["Fe", "8c", 0.25, 0.25, 0.25], ["O", "24g", 0, 0.169, 0.314]], "relaxed_in": "r²SCAN+U (U = 2.5 eV on Fe)", "starting_structure": "a calculated one from the Open Quantum Materials Database"}, "values": {"magnetic_order": "antiferromagnetic", "kind_of_order_is_decided_in_this_method": true, "net_moment_μB_per_formula_unit": 0.0, "site_moments_μB": {"Fe": [3.83, -3.83], "O": [0.08, -0.08, 0.0]}, "list_of_orders": [{"order": "the ground state's order (spins opposed in 2/3 of the Fe–Fe pairs at 3.68 Å and 2/3 at 5.20 Å)", "energy_meV_per_magnetic_atom": -31}, {"order": "spins opposed in 1/3 of the Fe–Fe pairs at 3.68 Å and 2/3 at 5.20 Å", "energy_meV_per_magnetic_atom": -28}, {"order": "spins opposed in all of the Fe–Fe pairs at 3.68 Å and none at 5.20 Å", "energy_meV_per_magnetic_atom": -25}, {"order": "spins opposed in 1/3 of the Fe–Fe pairs at 3.68 Å and half at 5.20 Å", "energy_meV_per_magnetic_atom": -15.0}, {"order": "parallel spins", "energy_meV_per_magnetic_atom": 0}]}, "ground_state": {"method": "r²SCAN+U", "program": "dft", "energy_above_hull_meV_per_atom": 66}, "notes_on_the_results": {"notes": ["By their coarse meshes of k-points, the list's energies can be several meV off.", "Spins are opposed in 2/3 of the Fe–Fe pairs at 3.67 Å and in 2/3 at 5.19 Å. The spins form alternating (110) layers, 2.6 Å apart.", "This is the lowest state found from nine collinear starts. The list's distances and energies, per Fe, are from rougher runs with fewer k-points, on the structure relaxed from parallel spins. With the two compared states relaxed and with the full k-points, this state lies 33 meV per Fe below parallel spins. The list leaves out the state without moments, which lies at +1996.", "In its magnetic order, a distortion strains the crystal by up to 0.7%, which is averaged out in the structure that is given.", "The electrons with a U may settle in several states, and this is the lowest that a search found in this cell.", "The ground state's Fermi level lies about 0.4 eV below a gap of about 0.3 eV, with 1 hole between them for every 20 atoms.", "The crystal comes out as a metal with its U, which suits insulators: a U favours moments, and an order of charges or orbitals that would open a gap can be missed."]}}